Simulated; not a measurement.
{"formula": "MnRhCuAu", "space_group": "I-4m2", "property": "relaxed structure and formation energy", "method": {"name": "r²SCAN", "program": "our DFT code", "known_error": "On magnetic metals in our tests, it missed measured formation enthalpies by 0.08 eV per atom and volumes by 2% on average. Its competing phases and elements may have used any of our builds. Put on one zero, their energies agreed within 0.13 meV per atom in nine of ten, but about one magnetic run in fifty ended in another state."}, "notes": ["A learned potential took the relaxation's first steps, and DFT finished it. No distortion of lower symmetry was looked for, except any that an order of spins or orbitals brings, so the crystal may be unstable against one.", "The values with spin–orbit coupling rest on a further run, with no atom moved and the spins started along c. All the others leave it out. In our tests on six compounds, our DFT code and VASP differed by 0.01 eV per atom on average in the coupling's effect on the formation energy.", "The hull is built from a list of measured and predicted phases of these elements, in the same method. Most of those were relaxed by a learned potential and then loosely by DFT, which in a few left the potential's cell as it was.", "In our tests the cohesive energies of 22 transition metals missed by 0.4 eV per atom on average, and a compound carries its elements' errors in proportion.", "The states at the Fermi level are averaged over about 0.1 eV.", "Our list of phases has no other structure of this formula, so none was compared.", "r²SCAN can give a metal moments that are too large, or that the real one lacks, and can choose the wrong order."], "caution": "Some of these results are doubtful; see the notes after them.", "structure": {"cell": {"a": 3.985, "c": 7.191}, "sites": [["Mn", "2a", 0, 0, 0], ["Rh", "2c", 0, 0.5, 0.25], ["Cu", "2b", 0, 0, 0.5], ["Au", "2d", 0, 0.5, 0.75]], "relaxed_in": "r²SCAN", "before_relaxation": {"source": "a calculated one from the Open Quantum Materials Database", "space_group": "F-43m", "cell": {"a": 6.144}, "sites": [["Mn", "4a", 0, 0, 0], ["Rh", "4c", 0.25, 0.25, 0.25], ["Cu", "4b", 0.5, 0.5, 0.5], ["Au", "4d", 0.75, 0.75, 0.75]]}}, "values": {"formation_energy_eV_per_atom": -0.206, "energy_above_hull_meV_per_atom": 34, "cohesive_energy_eV_per_atom": 4.2, "band_gap_eV": 0.0, "states_at_fermi_level_per_eV_per_atom": 0.56, "unenhanced_sommerfeld_coefficient_mJ_per_K2_per_mol_of_atoms": 1.33, "density_g_per_cm3": 12.17, "volume_Å3_per_atom": 14.27, "magnetic_order": "antiferromagnetic", "kind_of_order_is_decided_in_this_method": true, "net_moment_μB_per_formula_unit": 0.0, "formation_energy_with_spin_orbit_eV_per_atom": -0.22, "band_gap_with_spin_orbit_eV": 0.0, "states_at_fermi_level_with_spin_orbit_per_eV_per_atom": 0.57, "dimensions_of_bonding": 3, "is_polar": false, "nearest_neighbours_Å": {"Mn–Au": 2.68, "Mn–Rh": 2.68, "Rh–Cu": 2.68}, "neighbours": {"Mn": "4 Rh at 2.68 Å, 4 Au at 2.68 Å and 4 Cu at 2.82 Å [cuboctahedron]", "Rh": "4 Mn at 2.68 Å, 4 Cu at 2.68 Å and 4 Au at 2.82 Å [cuboctahedron]", "Cu": "4 Rh at 2.68 Å, 4 Au at 2.68 Å and 4 Mn at 2.82 Å [cuboctahedron]", "Au": "4 Mn at 2.68 Å, 4 Cu at 2.68 Å and 4 Rh at 2.82 Å [cuboctahedron]"}, "shortest_distances_of_other_pairs_Å": {"Mn–Mn": 3.98, "Rh–Rh": 3.98, "Cu–Cu": 3.98, "Au–Au": 3.98}, "lowest_mixture_of_other_formulas": [{"formula": "Mn2RhAu", "space_group": "I4/mmm", "share_of_atoms": 0.462, "formation_energy_eV_per_atom": -0.437, "structure_is_from": "our own calculations"}, {"formula": "Cu3Au", "space_group": "Pm-3m", "share_of_atoms": 0.231, "formation_energy_eV_per_atom": -0.041, "structure_is_from": "the Materials Project"}, {"formula": "CuAu", "space_group": "P4/mmm", "share_of_atoms": 0.154, "formation_energy_eV_per_atom": -0.055, "structure_is_from": "the Materials Project"}, {"formula": "MnRh7", "space_group": "Fm-3m", "share_of_atoms": 0.154, "formation_energy_eV_per_atom": -0.129, "structure_is_by_analogy": true}], "energy_above_that_mixture_meV_per_atom": 34}, "notes_on_the_results": {"notes": ["The crystal's relaxation began in space group F-43m with 4 atoms in the primitive cell, and didn't keep that symmetry.", "The formation energy is relative to antiferromagnetic δ-Mn (lower in r²SCAN than its usual form), fcc Rh, fcc Cu and fcc Au.", "Against the structure on which the magnetic orders were first compared, the lowest one's relaxation strains the crystal by up to 16.3%."]}, "run_times": {"relaxation_and_ground_state": ["The learned potential PET-OMat, first guess at the structure, which DFT may not use (4 atoms): 8 s on 4 vCPUs (Intel Xeon).", "Our DFT code, r²SCAN single point, 6 runs (spin-polarised): from 8 s (4 atoms, 6×6×6 k-mesh) to 31 s (8 atoms, 512 k-points, light settings) on 4 vCPUs (Intel Xeon), summing to 97 s.", "Our DFT code, r²SCAN single point, 5 runs (spin-polarised): from 12 s (16 atoms, 256 k-points, light settings) to 37 s (16 atoms, 1,024 k-points) on 16 vCPUs, summing to 1.7 min.", "Our DFT code, r²SCAN relaxation (4 atoms, 9×9×9 k-mesh, spin-polarised, 5 steps): 18 s on 4 vCPUs (Intel Xeon).", "Our DFT code, r²SCAN relaxation, 5 runs (spin-polarised): from 6 s (8 atoms, 392 k-points, 4 steps) to 97 s (16 atoms, 1,024 k-points, 12 steps) on 16 vCPUs (AMD EPYC), summing to 3.4 min.", "Our DFT code, r²SCAN single point with band energies (16 atoms, 1,024 k-points, bands at 111 k-points, spin-polarised): 2.4 min on 16 vCPUs (Intel Xeon).", "Our DFT code, r²SCAN single point with density of states (16 atoms, 98 k-points, 784-point k-mesh for the density of states, spin-polarised): 30 s on 16 vCPUs (AMD EPYC).", "Our DFT code, r²SCAN+SOC single point with density of states (16 atoms, 98 k-points, 784-point k-mesh for the density of states): 2.0 min on 16 vCPUs (Intel Xeon).", "Together these used 2.8 vCPU-hours."]}}